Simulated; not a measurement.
{"material": "amorphous C₄₀Si₃₈N₂₂ at 2.234 g/cm³", "nominal_atomic_percent": {"C": 40.0, "N": 22.0, "Si": 38.0}, "how_its_cells_were_made": "Learned potentials (NEPs) cooled 6 melts of about 100 atoms (starting temperature 3500 to 3900 K) at 7.7 to 34 K/ps, at the stated density. Of several coolings of each, the amorphous one of lowest energy was annealed by the learned potential PET-MAD. The amorphous ones were 6 from NEP89. VASP, in r²SCAN+rVV10 without spin, then relaxed each glass's atoms at 0 K. Springs hindered gas molecules from forming while it was hot. The density is an input. So fast a quench leaves far more dangling bonds than a real film has, and the composition may really crystallise or unmix.", "cell": "Number 2 of 6. One cell's values scatter about the glass's.", "atoms_in_the_cell": {"C": 40, "N": 22, "Si": 38}, "structure": {"method": "A learned potential's quench, last relaxed in r²SCAN+rVV10 by our DFT code.", "cubic_cell_side_angstrom": 11.132, "positions_angstrom": {"C": [[6.74, 7.47, 1.28], [7.87, 1.3, 10.09], [6.76, 11.05, 6.26], [4.7, 7.8, 10.18], [5.36, 8.4, 7.14], [3.75, 1.5, 8.25], [10.75, 5.96, 4.21], [7.9, 1.67, 8.63], [10.27, 0.32, 2.33], [8.82, 1.66, 11.04], [5.05, 9.9, 1.85], [4.9, 0.84, 7.95], [6.2, 10.63, 2.18], [3.46, 7.37, 0.98], [3.46, 7.34, 10.58], [7.75, 2.0, 2.85], [5.57, 7.53, 6.16], [9.56, 8.53, 2.17], [3.69, 1.69, 2.03], [9.48, 1.04, 6.37], [0.82, 1.66, 0.79], [10.41, 9.79, 7.71], [10.72, 2.77, 9.15], [5.7, 6.42, 5.45], [0.65, 4.24, 5.73], [11.02, 9.61, 4.94], [0.03, 1.05, 1.75], [0.87, 2.83, 8.48], [9.57, 2.53, 6.36], [0.66, 7.68, 0.42], [0.31, 8.41, 5.47], [7.03, 6.27, 0.81], [4.64, 1.9, 2.91], [6.36, 0.32, 5.13], [7.33, 5.08, 0.35], [1.51, 7.23, 2.71], [0.48, 6.69, 1.61], [10.67, 4.76, 4.92], [8.41, 3.21, 3.13], [7.3, 10.57, 1.17]], "N": [[4.86, 0.69, 10.88], [1.05, 1.01, 6.59], [6.59, 10.03, 9.19], [1.31, 5.31, 10.24], [7.41, 7.39, 8.74], [5.76, 3.1, 9.57], [8.97, 9.94, 8.1], [10.37, 4.1, 0.77], [5.52, 5.56, 8.58], [1.02, 8.11, 8.72], [3.0, 3.02, 10.58], [2.4, 10.25, 0.87], [2.93, 4.63, 7.94], [2.46, 6.47, 5.36], [6.1, 3.61, 6.9], [8.81, 8.7, 10.71], [2.12, 4.45, 1.71], [11.04, 10.15, 10.7], [1.65, 11.09, 9.28], [9.87, 6.76, 7.54], [3.87, 4.47, 5.72], [8.25, 4.54, 8.76]], "Si": [[9.97, 6.58, 2.61], [0.73, 5.06, 0.78], [10.86, 11.0, 6.3], [8.49, 0.87, 1.55], [10.39, 2.66, 10.93], [4.0, 5.85, 4.69], [8.0, 8.81, 1.11], [2.07, 8.52, 1.38], [2.27, 4.94, 6.25], [1.27, 11.12, 11.0], [2.47, 2.85, 1.12], [1.61, 7.06, 10.01], [6.26, 0.99, 3.41], [8.87, 4.56, 1.66], [5.67, 7.29, 8.69], [2.09, 4.03, 9.34], [5.69, 10.21, 7.65], [8.97, 3.77, 4.95], [9.08, 3.06, 8.21], [4.37, 2.16, 9.95], [7.11, 5.02, 6.12], [1.89, 1.19, 8.11], [10.36, 8.78, 0.32], [5.11, 8.23, 0.88], [4.62, 4.55, 7.35], [6.69, 4.6, 9.63], [0.32, 2.7, 6.62], [8.37, 6.14, 7.87], [0.5, 9.77, 9.08], [1.08, 7.04, 4.48], [2.95, 6.01, 2.31], [6.24, 2.32, 8.06], [8.32, 0.28, 7.47], [8.04, 8.94, 9.16], [6.5, 0.04, 10.57], [10.92, 8.0, 7.35], [3.93, 11.12, 1.12], [10.42, 9.79, 3.19]]}}, "density": {"method": "It's an input.", "g_per_cm3": 2.23}, "pressure": {"method": "The static pressure at that density, in r²SCAN+rVV10 by our DFT code.", "known_error": "It was within 1.5 GPa of VASP's in 19 films. It depends on the quench, and isn't a prediction of a deposited film's stress.", "gpa": -6.7}, "thermal_conductivity": {"method": "Calculated by the harmonic theory of Allen and Feldman, in r²SCAN+rVV10 without spin, by our plane-wave PAW DFT code. That relaxed the cell's atoms again at its volume, to 0.003 eV/Å, and found its force constants by perturbation theory, at 500 eV and the k-point (¼, ¼, ¼). They were interpolated to 4×4×4 wavevectors. The long-ranged forces of the Born charges are left out in this cell, where the filled and empty levels at that k-point, which may be a defect's, lie within 0.5 eV, and the levels there are smeared by 0.05 eV. A mode's diffusivity sums its couplings to the others by the heat flux, and we gave that sum's delta function a Gaussian's standard deviation of 1.7 meV, which is four spacings of the lower half of the modes. The modes have Bose–Einstein statistics, and the structure is frozen at every temperature. Anharmonicity, the long free paths of sound waves, any electrons' heat and a film's interfaces are left out.", "known_error": "It failed its check, and can read far too low. For 17 films of silicon nitride, silicon and carbon at room temperature, it gave a median 0.7 of the measured value, and 0.4 to 1.0 for eight in ten. It told them apart no better than one constant does. Hydrogenated silicon came out at a third of the measured value, and a bulk diamond-like carbon at under a tenth. Three carbon films read 0.8 to 1.5 at room temperature, and 0.4 to 0.9 at 100 K.", "cautions": ["Some of these results are doubtful; see the notes after them."], "at_300_k_w_per_m_k": 0.979, "along_x_y_and_z_at_300_k_w_per_m_k": [1.04, 1.08, 0.815], "by_temperature_w_per_m_k": {"100 K": 0.417, "150 K": 0.64, "200 K": 0.797, "250 K": 0.905, "300 K": 0.979, "400 K": 1.07, "500 K": 1.12, "600 K": 1.15}, "notes_on_the_results": {"cautions": ["In this cell, halving or doubling the Gaussian changes the value at 100 K by 21%."]}}, "notes_on_the_results": {"remarks": ["The cells that count have small voids, as 2% of their volume lies over 2.5 Å from any atom."]}, "run_times": ["r²SCAN+rVV10 relaxation, perturbation theory and Allen–Feldman sums in our DFT code (100 atoms): 552 s on 16 vCPUs (AMD EPYC)."]}